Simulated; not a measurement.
{"formula": "Cu3NbTe2S2", "space_group": "Cmm2", "property": "Pockels effect", "method": {"name": "r²SCAN perturbation theory for χ⁽²⁾, the Raman tensors, the Born charges and the vibrations at Γ, in a clamped cell at 0 K and at low optical frequency", "program": "The DFT code, with our own scripts for combining those by Veithen, Gonze and Ghosez's formula", "known_error": "In our tests on three crystals whose gaps in r²SCAN are under 1.5 eV, CdSe's r was 0.9 times the measured one, GaAs's 1.4 times, and CuCl's had the wrong sign."}, "notes": ["r is in Voigt's notation, with x, y and z along a, b and c. Symmetry gives the entries that aren't listed, and all change sign in the inverted crystal.", "Each largest value is over all polarisations of the light and directions of the field. The field's sense, which isn't given, is the one that makes r positive, and its parts' signs follow that.", "A field E changes the refractive index n by −n³rE/2.", "Copper's filled 3d levels lie too high in r²SCAN, which often makes the gap far too narrow, so the electrons' response may be several times too large.", "The values leave out spin–orbit coupling.", "The remaining notes are on the crystal's structure and ground state.", "r²SCAN puts Cu's and Ag's filled d levels too high, so such a compound's gap is typically 0.6 to 1.1 eV too narrow, and can close."], "values": {"largest_r_pm_per_V": 1.84, "largest_n3r_pm_per_V": 39.8, "largest_n3r_over_the_permittivity_along_the_field_pm_per_V": 4.59, "of_the_largest_r": {"light_polarised": "at θ = 39° from z and φ = 0° from x", "field": "at θ = 74° from z and φ = 180° from x", "electrons_part_pm_per_V": 1.88, "ions_part_pm_per_V": -0.04, "clamped_permittivity_along_the_field": 8.6, "vibrations_that_give_most": [{"frequency_cm-1": 413, "part_pm_per_V": -0.1, "kinetic_energy": "79% on S and 20% on Nb"}, {"frequency_cm-1": 128, "part_pm_per_V": -0.08, "kinetic_energy": "55% on Cu, 30% on Te and 14% on Nb"}, {"frequency_cm-1": 285, "part_pm_per_V": 0.06, "kinetic_energy": "63% on Nb, 22% on Te and 10% on S"}]}, "of_the_largest_n3r": {"light_polarised": "at θ = 46° from z and φ = 0° from x", "field": "at θ = 84° from z and φ = 180° from x", "refractive_index": 2.798, "r_pm_per_V": 1.82, "electrons_part_pm_per_V": 1.86, "ions_part_pm_per_V": -0.04, "vibrations_that_give_most": [{"frequency_cm-1": 128, "part_pm_per_V": -0.08, "kinetic_energy": "55% on Cu, 30% on Te and 14% on Nb"}, {"frequency_cm-1": 285, "part_pm_per_V": 0.06, "kinetic_energy": "63% on Nb, 22% on Te and 10% on S"}]}, "r_pm_per_V": {"r51": -1.81, "r33": 1.56, "r13": -1.07, "r23": 0.42, "r42": 0.3}, "electrons_parts_pm_per_V": {"r51": -1.87, "r33": 1.83, "r13": -1.6, "r23": 0.52, "r42": 0.52}, "ions_parts_pm_per_V": {"r51": 0.06, "r33": -0.28, "r13": 0.53, "r23": -0.1, "r42": -0.23}, "refractive_indices_for_light_polarised": {"along a": 2.908, "along b": 2.702, "along c": 2.692}}, "structure": {"cell": {"a": 7.96, "b": 8.292, "c": 5.693}, "sites": [["Cu", "2a", 0, 0, 0], ["Cu", "4c", 0.25, 0.25, 0.467], ["Nb", "2a", 0, 0, 0.4872], ["Te", "4d", 0.2726, 0, 0.7507], ["S", "4e", 0, 0.2266, 0.2506]], "relaxed_in": "r²SCAN", "starting_structure": "a calculated one, made by putting other elements into a structure from the Materials Project or the Crystallography Open Database and relaxing it with the learned potential PET-OMat"}, "ground_state": {"method": "r²SCAN", "program": "dft", "energy_above_hull_meV_per_atom": 15, "magnetic_order": "none"}, "notes_on_the_results": {"notes": ["The electrons' response keeps r²SCAN's own gap, which is about 1.2 eV on its k-mesh, though a mesh can miss the band edges. The cell is clamped, as above its acoustic resonances, so the part that a piezoelectric strain adds is left out.", "The ratio of n³r to the clamped permittivity along the field is largest for about the same light and field as r."]}, "run_times": {"this_property": ["r²SCAN DFPT Raman tensors and χ⁽²⁾ with their ground state (8 atoms, 4×4×4 k-mesh, 7×7×7 k-mesh for the density and further k-points of its own for the field's response): 3.1 min on 16 vCPUs (Intel Xeon).", "r²SCAN DFPT Γ-point phonons, permittivity and Born charges with their ground state (8 atoms, 96 k-points, further k-points of its own for the field's response): 88 s on 16 vCPUs (Intel Xeon).", "Together these used 74 vCPU-minutes."]}}